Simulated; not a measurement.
{"formula": "Cs2CaCdBi2", "space_group": "P-4m2", "property": "Bader charges", "method": {"name": "r²SCAN+rVV10, with Bader's analysis of the density", "program": "our DFT code", "known_error": "In our tests on over 100 crystals, our DFT code's and VASP's mean charges of an element differed by 0.01 e in the median, and by about 0.3 e at most, in perchlorates, where our DFT code's match a calculation with all the electrons."}, "notes": ["A Bader charge is not an oxidation state: in a salt it's usually smaller, and in an alloy it also counts how the atoms share the space.", "Our own script averages the atoms' charges, and gives any maximum of the density on a bond between two like atoms of a non-metal or metalloid to those atoms.", "The values leave out spin–orbit coupling.", "The remaining notes are on the crystal's structure and ground state.", "The ground state's two gaps alone don't show whether spin–orbit coupling has inverted the bands.", "Without spin–orbit coupling, the gap in r²SCAN+rVV10 of a compound of Pb, Bi or Po can be far wider than the real one, as it is in PbTe and Bi₂Te₃.", "With spin–orbit coupling a gap in r²SCAN+rVV10 is usually too narrow, unless the bands are inverted, so it needn't be nearer the real one than the gap without."], "values": {"mean_charges_e": {"Cs": 0.67, "Ca": 1.36, "Cd": 0.05, "Bi": -1.38}, "mean_basin_volumes_Å3": {"Cs": 43.0, "Ca": 16.1, "Cd": 29.3, "Bi": 54.7}}, "structure": {"cell": {"a": 5.168, "c": 9.056}, "sites": [["Cs", "2g", 0, 0.5, 0.3563], ["Ca", "1a", 0, 0, 0], ["Cd", "1b", 0.5, 0.5, 0], ["Bi", "2g", 0, 0.5, 0.8044]], "relaxed_in": "r²SCAN+rVV10", "starting_structure": "a calculated one from the Open Quantum Materials Database"}, "ground_state": {"method": "r²SCAN+rVV10", "program": "our DFT code", "energy_above_hull_meV_per_atom": 0, "magnetic_order": "none"}, "run_times": {"this_property": ["Our DFT code, r²SCAN+rVV10 single point with Bader charges (6 atoms, 150 k-points): 11 s on 4 vCPUs (AMD EPYC)."]}}